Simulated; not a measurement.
{"formula": "BaYb2O4", "space_group": "Pnma", "property": "band gap", "method": {"name": "HSE06, without phonons or spin–orbit coupling", "program": "dft", "known_error": "We have no test on such magnets, and in our tests on 44 magnetic insulators of 3d metals HSE06 missed the measured gap by 0.7 eV on average."}, "notes": ["The least direct gap is taken within one spin.", "HSE06's band edges were sought on its k-mesh, at points where the ground state's bands lie at or near their edges, and where its own levels pointed to a narrower gap. So a place that symmetry doesn't fix is usually taken from those bands, and is only rough.", "HSE06 with spin–orbit coupling isn't set up here for magnets.", "Spin–orbit coupling, which is left out, splits a partly filled f shell, and may change this gap markedly.", "Coordinates of k are in the reciprocal axes of the conventional cell.", "The remaining notes are on the crystal's structure and ground state.", "r²SCAN binds trivalent Yb too weakly, by about 0.6 eV for each Yb atom beyond its usual error, and divalent YbCl₂ by 0.4, in our tests against measurement. It also puts Yb's filled 4f levels too high, which narrows the gap of a compound of divalent Yb or closes it.", "The ground state's band edges weren't searched for again with spin–orbit coupling, so its gap with that may be too wide. The ground state's two gaps alone don't show whether spin–orbit coupling has inverted the bands.", "r²SCAN can choose the wrong magnetic order, or give one to a crystal that really has none."], "caution": "The crystal's structure or ground state is in some doubt; see the notes after the results.", "structure": {"cell": {"a": 10.287, "b": 3.401, "c": 11.982}, "sites": [["Ba", "4c", 0.2464, 0.25, 0.15], ["Yb", "4c", 0.0787, 0.25, 0.8921], ["Yb", "4c", 0.0723, 0.25, 0.389], ["O", "4c", 0.0692, 0.25, 0.5734], ["O", "4c", 0.2919, 0.25, 0.8424], ["O", "4c", 0.3862, 0.25, 0.5167], ["O", "4c", 0.4789, 0.25, 0.283]], "relaxed_in": "r²SCAN", "starting_structure": "a calculated one from the Materials Project"}, "values": {"band_gap_eV": 4.54, "gap_type": "indirect, but nearly direct", "valence_top_at": "Γ", "conduction_bottom_at": "near k = (0, 0.43, 0)", "least_direct_gap_eV": 4.56, "least_direct_gap_at": "Γ", "band_gap_with_spin_orbit_eV": null}, "ground_state": {"method": "r²SCAN", "program": "dft", "energy_above_hull_meV_per_atom": 0, "band_gap_eV": 0.48, "band_gap_with_spin_orbit_eV": 0.38, "magnetic_order": "ferromagnetic", "kind_of_order_is_decided_in_this_method": false}, "notes_on_the_results": {"notes": ["Both edges belong to the minority spin.", "The remaining notes are on the crystal's structure and ground state.", "Learned potentials relaxed some other structures of this formula and put them higher, and DFT didn't calculate them, so one may still be lower.", "The magnetic order is undecided, since the lowest states are too close to rank with confidence."]}, "run_times": {"this_property": ["HSE06 single point with band energies (28 atoms, 24 k-points, bands at 5 k-points, spin-polarised): 17 min on 32 vCPUs (AMD EPYC)."]}}